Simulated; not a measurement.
{"formula": "Sc4NS2", "space_group": "Cmmm", "property": "optical response and colour of a metal", "method": {"name": "r²SCAN", "program": "dft", "known_error": "In our tests on 21 metals, its reflectance near 633 nm missed the measured one by 4 percentage points in the median, but by 19 to 28 in copper, TiN and AuAl₂, and in an earlier test by 38 in VN."}, "notes": ["The spectrum is that of independent particles, without local fields or spin–orbit coupling. The free electrons' damping isn't calculated, but taken as 0.1 eV. The transitions between bands are smeared by 0.1 eV, and their lifetimes, which would smooth peaks and dips, are left out.", "A reflectance is a flat surface's at normal incidence, and the colour is that of its mirror reflection in daylight. They and ε are means over polarisations. The film is free-standing and has that mean ε, and the sunlight is AM1.5G. The sphere is far smaller than the wavelength, and a value for a range is a mean over photon energy.", "The lowest plasmon is taken as the first energy at which ε₁ rises through zero with an ε₂ under 2, or under 5 if that zero is sharp. The strongest peak of energy loss can lie far higher. Over 8 eV ε₁ often grazes zero, so the plasmon can be many eV wide, and another zero could have counted. Its energy hasn't been tested against measurement."], "values": {"unscreened_plasma_energy_of_free_electrons_eV": 3.02, "least_unscreened_plasma_energy_over_polarisations_eV": 1.94, "polarisation_of_plasmon_and_onset": "along c", "lowest_plasmon_eV": 12.84, "interband_onset_eV": null, "reflectance_percent": {"450 nm": 37, "550 nm": 41, "633 nm": 46, "650 nm": 48}, "permittivity_at_633_nm": {"ε1": -1.6, "ε2": 10}, "interband_ε2": {"0.5 eV": 36, "0.75 eV": 30, "1 eV": 30, "1.25 eV": 18, "1.5 eV": 15, "2 eV": 9.7, "3 eV": 6.6, "5 eV": 5.0}, "plasmonic_quality_−ε1/ε2_at_633_nm": 0.16, "colour_CIELAB": {"L*": 71, "a*": 3, "b*": 6, "C*": 6}, "sunlight_absorbed_by_an_opaque_piece_percent": 49, "daylight_through_a_10_nm_film_percent": 44, "width_of_hyperbolic_range_eV": 0.0, "absorption_of_a_small_sphere_in_water_um2_per_um3": {"400 to 700 nm": 28, "700 to 1350 nm": 8.3}, "mean_interband_ε2_from_800_to_2500_nm": 25}, "structure": {"cell": {"a": 7.158, "b": 9.961, "c": 3.492}, "sites": [["Sc", "4g", 0.2849, 0, 0], ["Sc", "4j", 0, 0.2774, 0.5], ["N", "2c", 0.5, 0, 0.5], ["S", "4e", 0.25, 0.25, 0]], "relaxed_in": "r²SCAN", "starting_structure": "a calculated one from the Alexandria database"}, "ground_state": {"method": "r²SCAN", "program": "dft", "energy_above_hull_meV_per_atom": 89, "magnetic_order": "none"}, "notes_on_the_results": {"notes": ["The free electrons' plasma energy is 3.02 eV (1.9 along a, 2.8 along b and 4.0 along c). The plasmon is given for light polarised along c, where the crystal conducts best. That polarisation's ε₁ first rises through zero at 2.45 eV, but with an ε₂ of 6.3 that is too damped to count as a plasmon. The lowest zero that is sharp, or has little loss, is the plasmon at 12.84 eV.", "Up to 8 eV, the mean ε₂ of the transitions between bands has a local peak of 5.9 at 4.7 eV. For light polarised along c, the ε₂ of the transitions between bands is already over 1 at 0.3 eV, the lowest energy that is looked at, so no onset is given. A clear window, in which it stays under 1 just above the plasmon, is looked for only where the plasmon lies under 5 eV.", "At 633 nm, by axis, ε is −3.3 + 11i along a, 0.61 + 12i along b and −2.1 + 7.0i along c. Depending on the polarisation, it reflects 51% along a, 45% along b and 44% along c, a contrast of 7 points.", "Between 0.5 and 5 eV, a small sphere of it in water absorbs with its most prominent peak at 3.52 eV, where its cross-section for each volume is 42 μm² per μm³ and ε is 0.04 + 5.6i for the polarisation that absorbs most. The sphere's plasmon needs ε₁ near −3.5 and a small ε₂.", "From 1.05 eV to 2.44 eV, ε₁ is negative for one polarisation and positive for another, and that is the widest of several such stretches. But to count as hyperbolic it has to be larger in size than ε₂ in both, and no such range is 0.05 eV wide. Within that stretch it comes nearest at 2.12 eV, where ε is −2.1 + 9.1i along a, 1.3 + 12i along b and −1.3 + 7.0i along c."]}, "run_times": {"this_property": ["r²SCAN single point with independent-particle optics (7 atoms, 528 k-points, 264-point k-mesh for the optics, 89 bands, k·p interpolation between the k-points): 86 s on 4 vCPUs (Intel Xeon)."]}}